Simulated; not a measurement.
{"material": "amorphous SiO₂/largely crystalline HfO₂ with an oxide layer of 50% In and 50% Mo", "family": "dipole layers between amorphous silica and largely crystalline hafnia", "design": {"dopant": "Mo", "codopant": "In", "share": 50}, "added_cations_1e14_per_cm2": {"In": 3.63, "Mo": 3.63}, "method": "Learned potentials made this structure. NEP89 quenched the two films, and PET-MAD relaxed them, and then, with every mass set to 25 u, melted the middle of the stack at 5000 K, held it at 3200 K for 4.5 ps, cooled it to 1400 K in 9 ps and then to 100 K, and relaxed it. r²SCAN at 500 eV (PAW, Γ point, dipole correction) then relaxed it for up to 12 steps, towards 0.12 eV/Å. Atoms tagged 0 stayed where the potentials put them, and those tagged 2 moved as one body. The undoped stacks' and crystalline oxides' values were calculated beforehand in the DFT code, with the same PAW files. A threshold shift is the vacuum step of a blank, which is the same stack with a layer of HfO₂, less this stack's.", "check_against_measurements": "This method missed its check: for six elements, differences between mean shifts were 0.32 V off, where 0.25 was allowed and predicting no change gives 0.44. That supports a large change's direction, and not its size. The other quantities are unchecked. No measured shift was compared for In. No measured shift was compared for Mo.", "limits": "There is no silicon channel, gate metal or fixed charge, and the layer was put at the interface by hand. The potentials have no explicit long-range electrostatics. PET-MAD's energies favour large dipoles more than r²SCAN's do, so it probably exaggerates differences between layers. The slab's free faces can set its gap. The melt's height is fixed by an assumed volume for each oxide, which the added thickness mostly repeats.", "note": "This is one small glass. Its step scatters from glass to glass by 0.6 to 1.2 V, depending on the layer, so only the mean of many is a prediction. A state's shares are as the DFT code divides it among the atoms, and another division would give other shares.", "zero_of_the_shifts": "The blank only adds HfO₂ to HfO₂, which should shift nothing, yet its vacuum step lies 0.26 ± 0.05 V from that of the stack with no layer, for an unknown cause. So the zero of these shifts is unsure by about that much, and those from the blank were mostly more negative than the measured ones. This layer's mean shift is negative from the blank and positive from the stack with no layer, so the calculation doesn't show which way it moves a threshold.", "threshold_shift_of_all_cells_V": {"mean": -0.236, "standard_error": 0.079, "cells": 126, "mean_from_the_stack_with_no_layer": 0.022}, "r2SCAN": {"vacuum_step_hafnia_less_silica_eV": -1.029, "slab_gap_eV": 2.373, "highest_filled_state_shares": {"O": 0.95, "Si": 0.0, "Hf": 0.04, "Mo": 0.0, "In": 0.0}, "lowest_empty_state_shares": {"O": 0.37, "Si": 0.0, "Hf": 0.04, "Mo": 0.58, "In": 0.0}, "threshold_shift_V": 0.031, "largest_force_left_eV_per_angstrom": 0.08, "dopants": {"In": {"effective_coordination_number": 4.2, "oxygen_bond_angstrom": 2.1, "share_of_its_oxygens_on_Si": 0.29, "share_of_its_oxygens_on_Hf": 0.29}, "Mo": {"effective_coordination_number": 4.48, "oxygen_bond_angstrom": 1.815, "share_of_its_oxygens_on_Si": 0.11, "share_of_its_oxygens_on_Hf": 0.53}}, "Si_O_Si_bridges": 45, "oxygens_on_one_Si": 6, "O_O_bonds": 0}, "structure_from_the_learned_potentials": {"cell_angstrom": [10.5, 10.5, 30.0], "elements": "O O Si Si Si Si O Si O O O Si O O O O O O O O Si Si Si Si O O O O O O O Si O O O O O O Si O Si O O O Si Si Si Si O O Si Si Si O O O Si O O O O O O Si Si Si O O O O O O Hf O O O Hf O Hf O O Hf Hf O Hf O O O O Hf O Hf Hf O O O O O O O O O O O O O O O O Hf O O Hf Hf O Hf O O O O Hf Hf Hf O Hf Hf Hf Hf O O O O O O Hf O O O O Hf Hf O O Hf O O O O Mo O O O O O In O O In O In O O In O Mo O Mo O Mo O", "tags": "01000011111001110101001001000010001001101101101111101111101100010011000011211122222122212221112211222121211111121222211212121221121122211211212111111111111111111111111111", "positions_angstrom": [[1.488, 1.186, 6.991], [3.484, 1.643, 9.444], [5.208, 3.607, 6.335], [2.001, 6.512, 8.556], [0.108, 1.765, 7.685], [2.524, 10.424, 6.765], [4.054, 8.771, 14.971], [6.219, 0.185, 12.168], [2.302, 3.562, 10.754], [2.268, 8.675, 12.238], [8.806, 3.144, 11.394], [10.142, 4.735, 7.985], [2.964, 9.984, 8.284], [8.349, 8.384, 10.662], [3.922, 9.85, 10.562], [4.838, 0.912, 12.671], [0.076, 7.246, 5.191], [8.545, 7.715, 13.164], [6.92, 10.474, 6.203], [4.025, 2.825, 19.131], [5.449, 0.636, 6.537], [6.545, 5.991, 6.476], [3.608, 4.455, 11.277], [3.738, 6.014, 6.2], [5.057, 3.62, 7.951], [6.759, 4.032, 10.006], [7.717, 6.801, 5.72], [5.443, 2.107, 5.858], [2.614, 6.814, 5.367], [1.752, 9.341, 5.833], [2.21, 6.971, 10.075], [5.653, 4.68, 9.014], [9.348, 0.839, 7.176], [1.266, 7.563, 7.559], [6.374, 9.275, 12.93], [9.539, 5.99, 7.164], [3.376, 6.123, 7.785], [1.152, 9.329, 10.272], [8.248, 4.376, 10.511], [9.103, 8.836, 6.306], [2.39, 9.957, 11.192], [0.696, 1.916, 9.255], [10.342, 3.314, 7.205], [8.926, 0.522, 10.542], [4.472, 2.415, 13.198], [9.23, 7.217, 6.12], [2.082, 2.072, 10.141], [7.486, 8.659, 13.943], [4.437, 5.106, 10.031], [9.161, 4.476, 9.21], [8.834, 1.58, 11.824], [4.172, 0.146, 9.162], [1.342, 7.902, 11.077], [8.295, 5.78, 11.338], [6.903, 1.423, 16.525], [0.021, 7.148, 11.561], [8.9, 7.245, 11.664], [7.96, 9.428, 8.4], [7.408, 1.228, 12.534], [6.463, 10.305, 10.569], [6.523, 4.466, 5.909], [3.907, 4.44, 5.772], [3.986, 0.092, 6.017], [7.946, 9.807, 10.004], [1.427, 7.761, 5.943], [8.323, 10.082, 6.974], [4.671, 3.409, 11.957], [3.106, 5.483, 12.413], [5.176, 6.732, 6.009], [1.083, 5.178, 8.596], [6.45, 5.825, 8.127], [5.37, 0.556, 8.156], [7.424, 1.615, 20.688], [9.446, 3.898, 17.308], [7.462, 4.062, 22.987], [5.691, 7.927, 20.863], [5.562, 9.278, 19.36], [7.363, 5.488, 19.14], [7.463, 7.843, 24.366], [0.468, 6.596, 22.784], [3.963, 4.068, 22.996], [5.714, 5.178, 23.27], [3.961, 7.846, 24.371], [7.523, 0.226, 19.13], [5.713, 10.434, 23.278], [0.463, 4.067, 22.996], [9.213, 1.297, 24.758], [3.879, 8.129, 19.203], [2.212, 1.302, 24.766], [3.963, 2.598, 24.39], [5.713, 1.299, 24.756], [0.546, 6.668, 20.562], [7.461, 6.815, 20.648], [2.219, 2.718, 21.012], [2.213, 8.994, 24.802], [2.213, 3.746, 24.809], [0.417, 8.912, 15.394], [8.082, 9.86, 14.781], [9.209, 3.742, 24.808], [0.466, 9.321, 22.986], [3.955, 1.349, 22.803], [9.209, 5.508, 21.039], [2.211, 6.552, 24.749], [9.38, 8.038, 20.537], [7.461, 1.344, 22.801], [7.34, 2.945, 19.146], [0.486, 5.107, 19.064], [5.727, 5.437, 21.126], [5.634, 3.828, 17.237], [5.648, 4.122, 19.465], [0.934, 4.451, 14.753], [3.951, 6.597, 22.785], [2.259, 9.342, 19.505], [0.465, 7.844, 24.37], [5.715, 8.99, 24.798], [2.213, 10.44, 23.283], [7.463, 9.317, 22.979], [2.138, 7.913, 21.01], [1.856, 9.7, 17.444], [3.961, 9.321, 22.986], [0.498, 4.894, 16.77], [0.463, 2.597, 24.39], [3.977, 1.525, 20.694], [9.214, 6.547, 24.738], [0.545, 1.476, 20.679], [9.213, 5.178, 23.27], [2.212, 5.184, 23.274], [3.91, 6.75, 20.684], [5.75, 0.17, 21.05], [5.716, 3.744, 24.808], [5.689, 2.731, 21.008], [2.277, 0.176, 21.143], [5.711, 6.55, 24.736], [0.465, 1.349, 22.803], [7.463, 2.595, 24.386], [2.17, 5.39, 21.074], [9.01, 0.19, 21.126], [9.212, 8.987, 24.796], [1.019, 7.748, 18.784], [8.965, 4.194, 19.225], [9.214, 10.434, 23.279], [3.94, 5.349, 19.216], [7.461, 6.59, 22.782], [2.334, 3.982, 19.374], [5.499, 2.842, 14.416], [4.396, 5.991, 15.514], [5.482, 8.415, 17.321], [6.661, 7.605, 14.884], [0.916, 7.994, 16.83], [2.117, 3.85, 17.257], [0.567, 1.492, 15.699], [3.949, 0.131, 19.174], [0.292, 10.186, 19.631], [2.008, 1.023, 11.452], [9.643, 0.048, 15.736], [10.058, 6.796, 16.896], [7.473, 8.318, 19.191], [0.917, 2.501, 13.893], [4.056, 1.45, 16.51], [2.877, 5.136, 14.403], [9.427, 9.531, 17.659], [2.028, 6.754, 16.239], [2.079, 1.417, 17.169], [3.0, 2.746, 13.866], [8.965, 9.559, 19.402], [1.177, 2.11, 18.868], [5.052, 7.68, 15.763], [9.382, 2.687, 20.57], [5.54, 2.396, 16.234], [10.011, 1.43, 12.926]]}, "structure_after_r2SCAN": {"cell_angstrom": [10.5, 10.5, 30.0], "elements": "O O Si Si Si Si O Si O O O Si O O O O O O O O Si Si Si Si O O O O O O O Si O O O O O O Si O Si O O O Si Si Si Si O O Si Si Si O O O Si O O O O O O Si Si Si O O O O O O Hf O O O Hf O Hf O O Hf Hf O Hf O O O O Hf O Hf Hf O O O O O O O O O O O O O O O O Hf O O Hf Hf O Hf O O O O Hf Hf Hf O Hf Hf Hf Hf O O O O O O Hf O O O O Hf Hf O O Hf O O O O Mo O O O O O In O O In O In O O In O Mo O Mo O Mo O", "tags": "01000011111001110101001001000010001001101101101111101111101100010011000011211122222122212221112211222121211111121222211212121221121122211211212111111111111111111111111111", "positions_angstrom": [[1.488, 1.186, 6.991], [3.481, 1.626, 9.459], [5.208, 3.607, 6.335], [2.001, 6.512, 8.556], [0.108, 1.765, 7.685], [2.524, 10.424, 6.765], [3.927, 8.027, 14.885], [6.236, -0.056, 12.157], [2.303, 3.518, 10.739], [2.247, 8.65, 12.225], [8.762, 2.932, 11.325], [10.142, 4.735, 7.985], [2.964, 9.984, 8.284], [8.377, 8.165, 10.555], [3.903, 9.801, 10.525], [4.836, 0.676, 12.56], [0.076, 7.246, 5.191], [8.594, 7.579, 13.082], [6.92, 10.474, 6.203], [3.923, 1.747, 18.981], [5.449, 0.636, 6.537], [6.545, 5.991, 6.476], [3.636, 4.342, 11.293], [3.738, 6.014, 6.2], [5.057, 3.62, 7.951], [6.766, 3.978, 9.961], [7.717, 6.801, 5.72], [5.443, 2.107, 5.858], [2.614, 6.814, 5.367], [1.752, 9.341, 5.833], [2.263, 6.949, 10.072], [5.653, 4.68, 9.014], [9.348, 0.839, 7.176], [1.266, 7.563, 7.559], [6.365, 9.069, 12.975], [9.539, 5.99, 7.164], [3.376, 6.123, 7.785], [1.142, 9.262, 10.242], [8.261, 4.224, 10.498], [9.103, 8.836, 6.306], [2.38, 9.899, 11.147], [0.685, 1.884, 9.258], [10.342, 3.314, 7.205], [8.924, 0.339, 10.514], [4.537, 2.176, 13.105], [9.23, 7.217, 6.12], [2.068, 2.041, 10.137], [7.452, 8.333, 13.93], [4.458, 5.062, 10.072], [9.179, 4.414, 9.208], [8.819, 1.378, 11.797], [4.172, 0.146, 9.162], [1.352, 7.844, 11.067], [8.352, 5.592, 11.372], [6.953, 0.873, 16.33], [0.062, 7.022, 11.501], [8.941, 7.074, 11.606], [7.96, 9.428, 8.4], [7.401, 1.007, 12.514], [6.469, 10.046, 10.573], [6.523, 4.466, 5.909], [3.907, 4.44, 5.772], [3.986, 0.092, 6.017], [7.96, 9.629, 10.001], [1.427, 7.761, 5.943], [8.323, 10.082, 6.974], [4.687, 3.23, 11.906], [3.126, 5.289, 12.487], [5.176, 6.732, 6.009], [1.083, 5.178, 8.596], [6.45, 5.825, 8.127], [5.37, 0.556, 8.156], [7.303, 0.506, 20.55], [9.368, 2.774, 17.21], [7.363, 2.928, 22.849], [5.612, 6.827, 20.732], [5.498, 8.214, 19.239], [7.29, 4.402, 19.025], [7.364, 6.709, 24.228], [0.368, 5.462, 22.647], [3.863, 2.934, 22.859], [5.614, 4.044, 23.132], [3.862, 6.712, 24.234], [7.404, -0.86, 18.985], [5.614, 9.3, 23.141], [0.363, 2.933, 22.858], [9.113, 0.163, 24.621], [3.811, 7.068, 19.073], [2.112, 0.168, 24.628], [3.863, 1.464, 24.252], [5.614, 0.165, 24.618], [0.455, 5.575, 20.44], [7.38, 5.721, 20.521], [2.126, 1.632, 20.894], [2.114, 7.86, 24.665], [2.113, 2.612, 24.672], [0.262, 7.95, 15.29], [8.052, 9.392, 14.934], [9.11, 2.608, 24.67], [0.366, 8.187, 22.848], [3.856, 0.214, 22.665], [9.115, 4.378, 20.919], [2.112, 5.417, 24.612], [9.293, 6.911, 20.389], [7.362, 0.21, 22.663], [7.224, 1.861, 19.035], [0.369, 4.037, 18.958], [5.642, 4.341, 21.003], [5.512, 3.058, 17.2], [5.552, 3.055, 19.364], [0.847, 3.699, 14.702], [3.851, 5.463, 22.648], [2.176, 8.261, 19.359], [0.365, 6.71, 24.233], [5.615, 7.856, 24.66], [2.113, 9.306, 23.146], [7.363, 8.183, 22.842], [2.043, 6.819, 20.865], [1.762, 8.69, 17.323], [3.862, 8.187, 22.849], [0.369, 3.853, 16.707], [0.363, 1.463, 24.253], [3.875, 0.438, 20.558], [9.114, 5.413, 24.6], [0.488, 0.387, 20.541], [9.113, 4.044, 23.132], [2.113, 4.05, 23.137], [3.825, 5.686, 20.562], [5.627, -0.932, 20.913], [5.616, 2.61, 24.671], [5.574, 1.624, 20.888], [2.215, -0.924, 21.005], [5.612, 5.416, 24.599], [0.365, 0.215, 22.666], [7.363, 1.461, 24.249], [2.066, 4.293, 20.95], [8.847, -0.965, 20.981], [9.112, 7.853, 24.658], [0.951, 6.675, 18.624], [8.864, 3.082, 19.124], [9.115, 9.3, 23.142], [3.838, 4.279, 19.126], [7.362, 5.456, 22.645], [2.247, 2.927, 19.254], [5.593, 2.473, 14.321], [4.486, 5.288, 15.36], [5.45, 7.614, 17.182], [6.626, 7.118, 14.645], [0.812, 7.012, 16.691], [2.035, 2.884, 17.18], [0.843, 0.533, 15.542], [3.842, -0.907, 18.977], [0.202, 9.063, 19.59], [1.991, 0.964, 11.444], [9.788, -0.755, 15.787], [10.004, 5.752, 16.745], [7.386, 7.232, 19.066], [1.066, 1.789, 13.874], [4.132, 0.654, 16.195], [2.735, 4.619, 14.376], [9.364, 8.54, 17.566], [2.02, 5.884, 16.052], [2.291, 0.398, 17.112], [3.069, 2.41, 13.794], [8.869, 8.475, 19.3], [1.15, 0.973, 18.721], [5.047, 6.982, 15.574], [9.291, 1.535, 20.416], [5.546, 1.748, 16.045], [9.992, 1.132, 12.848]]}, "run_times": ["melt and quench of 2 cells with the learned potential PET-MAD, 64 runs (170 atoms): 1,964 to 9,350 s each on 4 vCPUs (AMD EPYC, Intel Xeon).", "r²SCAN relaxation, 128 runs (170 atoms): 116 to 1,309 s each on 16 vCPUs (AMD EPYC, Intel Xeon).", "HSE06 single point, 4 runs (170 atoms): 805 to 995 s each on 16 vCPUs (Intel Xeon)."]}